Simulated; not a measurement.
{"film": "amorphous InGaZnO₄ of low density (5.24 g/cm³)", "defect": "an oxygen vacancy", "method": "Plane-wave PAW DFT in VASP 6.6.1, with the potentials In_d, Ga_d_GW, Zn, O and H, at 450 eV, in a periodic amorphous cell of about 72 metal atoms, made self-consistent at the one k-point (¼, ¼, ¼). Each run begins with a rough one in PBEsol, which in a charged cell gives a BRMIX warning, as it starts from neutral atoms. Every run is a single point at a structure that r²SCAN relaxed in our DFT code, in a cell that a learned potential had quenched. A defect's structure is a minimum from a search about one site. It needn't be the lowest there, nor its charge the stable one. The cell has one defect for about 100 O, and a uniform background cancels any charge. Its O are matched to the perfect film's by the least movement, which also names any vacant site, and a distance from the defect is from the nearest of that site and its H. r²SCAN and LAK are meta-GGAs, and HSE06 is a screened hybrid. A quadrupole coupling, as NMR sees it, is C_Q = eQV_zz/h, where V_zz is the largest principal value in size of the electric field gradient at the nucleus, with the atoms at rest and no spin. η is that tensor's asymmetry, from 0 to 1, and near 1 the sign of C_Q means little. Q is 2.85783 for ²H, −25.58 for ¹⁷O, 772 for ¹¹⁵In, 107 for ⁷¹Ga and 122 for ⁶⁷Zn, in mb (Pyykkö, Mol. Phys. 116, 1328, 2018), the last good to 8%. The cores are frozen, so their polarisation is left out. The atoms described are any H, any hydroxyl's O, the nearest metal to any H on metal and, where electrons are trapped, the nearby metal or pair of metals whose spheres gain most s electrons in r²SCAN. Beside an H, those must also match the metals that hold the electrons in our DFT code. If that leaves no O or no metal, the most changed one is added, which is that within 4 Å whose 1s level the defect moves most, up or down. In, Ga and Zn count as bonded to O within 2.65, 2.35 and 2.5 Å, and to H within 2.45, 2.2 and 2.25, and H to O within 1.3.", "film's_making": "The film is modelled by 8 cubic, periodic and stoichiometric cells of 168 atoms, with no surface and no hydrogen of their own. A learned potential cooled each from a melt, at 10 K/ps from 1,900 to 700 K, in a swollen box that it then released, which left it less dense, with wider voids. r²SCAN relaxed the cells to zero pressure, though a cube keeps a shear stress of about 1 GPa, and aged them: it put a vacancy (neutral, and +2) or a proton at each O, or a hydride beside each metal atom, relaxed, undid that and relaxed again, and kept any form that was over 0.04 eV lower with no O–O or metal–metal bond. A wider search can still find lower ones. A sputtered or ALD film isn't made so, and its structure may differ.", "known_errors": "Against PySCF's r²SCAN with all electrons in 11 small molecules, the gradients at In, Ga and Zn were on average 10 to 12% too small with the usual potentials, and 2 to 4% with semicore ones, which free the next s and p shells. With either they were about 4% too small at O, and 3% too large at H. In four cells of amorphous InGaZnO₄, semicore potentials raised In's by 10%, Ga's by 9% and Zn's by 4%. No value here is corrected for that. In five defects' cells with the usual potentials, a cutoff of 600 eV or four k-points moved an element's in r²SCAN by under 1% on average. No larger cell was tried, and no second code has repeated a film.", "lab_check": "Against seven measured couplings of Zn, Ga and O in crystalline oxides and hydroxides, r²SCAN's median miss was 20%, which misses our bar of 15%, LAK's 20% and HSE06's 18%. r²SCAN's were 20 to 26% too small at three Ga, 43% at the one Zn, and up to 17% too large at three O. With semicore potentials, which we tried afterwards, its median miss was 18%. We found none at In or H, or in a film.", "series": "Quadrupole couplings: oxygen vacancies in amorphous InGaZnO₄ of low density (5.24 g/cm³)", "cell": {"name": "cell 4, site 93", "atoms_with_no_defect": "In24 Ga24 Zn24 O96", "side_Å": 13.5, "film's_density_g/cm³": 5.24}, "charge": "+2", "metals_about_the_vacant_site_in_the_perfect_film": "Ga2Zn", "atoms_within_4_Å_of_the_defect_or_described_below,_by_their_numbers_in_this_cell,_xyz_in_Å": "the vacant site: 0.00 0.00 0.00; O 97: 1.98 0.48 -1.53; Zn 48: -2.30 0.97 -1.16; O 99: 1.45 2.27 0.72; O 115: -1.48 -1.71 1.92; Ga 38: 2.81 1.17 0.02; O 124: -2.99 -0.51 -0.31; O 137: -0.98 1.24 -2.62; O 116: 0.90 -2.89 0.52; Ga 26: -0.92 -2.86 0.64; Ga 28: 0.82 1.53 -2.57; Zn 53: 2.46 -1.87 0.55; Zn 68: -3.20 -0.66 1.58; O 114: 3.55 -0.29 0.79; O 73: -1.73 -3.07 -1.05; In 19: 0.32 2.78 2.49", "about_this_form": ["The film doesn't go back once this defect is undone, so its changes include a lasting rearrangement."], "nuclei": [{"nucleus": "¹⁷O of atom 124", "is": "the most changed O within 4 Å", "neighbours_(and_how_many_O_each_metal_has)": "Zn at 1.84 Å (3 O), Ga at 1.86 Å (4 O), Zn at 1.90 Å (4 O)", "from_the_defect_Å": 3.05, "in_the_perfect_film": "Ga at 1.87 Å (4 O), Zn at 1.90 Å (4 O), Zn at 1.91 Å (4 O)", "moved_from_there_Å": 0.28, "in_the_perfect_film_in_r²SCAN": {"C_Q_MHz": 5.06, "η": 0.04}, "C_Q_MHz": {"r²SCAN": 6.14, "LAK": 5.71, "HSE06": 6.25}, "η": {"r²SCAN": 0.26, "LAK": 0.28, "HSE06": 0.26}}, {"nucleus": "⁶⁷Zn of atom 48", "is": "the most changed metal within 4 Å", "neighbours": "O at 1.84, 1.91 and 1.99 Å; nearest metal Ga at 2.73 Å", "from_the_defect_Å": 2.75, "in_the_perfect_film": "O at 1.90, 1.99, 2.04 and 2.23 Å; nearest metal Ga at 2.92 Å", "moved_from_there_Å": 0.76, "in_the_perfect_film_in_r²SCAN": {"C_Q_MHz": 34.6, "η": 0.6}, "C_Q_MHz": {"r²SCAN": 47.5, "LAK": 47.9, "HSE06": 48.3}, "η": {"r²SCAN": 0.72, "LAK": 0.69, "HSE06": 0.77}}], "other_atoms_within_4_Å": {"columns": "the atom (and its neighbours), its distance from the defect in Å, C_Q in MHz in the perfect film in r²SCAN, the same here in r²SCAN, LAK and HSE06, and η here in r²SCAN", "rows": ["O 97 (InGa2) 2.54 5.22 4.18 3.87 4.31 0.48", "O 99 (InGa2) 2.79 6.17 5.78 5.36 6.01 0.17", "O 115 (Ga2Zn) 2.97 -4.06 4.45 4.17 4.53 0.85", "Ga 38 (4 O) 3.05 8.2 -21.0 -21.1 -22.1 0.38", "O 137 (Ga2Zn) 3.06 4.99 5.77 5.42 5.91 0.32", "O 116 (GaZn2) 3.07 5.08 5.25 -4.85 5.45 1.00", "Ga 26 (4 O) 3.07 -8.3 22.4 22.4 23.3 0.38", "Ga 28 (4 O) 3.10 16.0 14.1 14.0 14.5 0.95", "Zn 53 (3 O) 3.14 54.9 44.8 45.4 45.8 0.51", "Zn 68 (4 O) 3.63 21.3 24.1 24.5 24.4 0.56", "O 114 (InGaZn) 3.65 6.12 6.31 5.91 6.50 0.13", "O 73 (InGa2) 3.68 5.36 4.78 4.43 4.92 0.28", "In 19 (5 O) 3.74 -372 -332 -328 -355 0.71"]}, "run_times": ["r²SCAN ground state, with core levels and field gradients, in VASP, 2 runs (167 to 168 atoms): 655 to 850 s each on 16 vCPUs (AMD EPYC, Intel Xeon).", "LAK ground state, with core levels and field gradients, in VASP (167 atoms): 1,133 s on 16 vCPUs (Intel Xeon).", "HSE06 ground state, with core levels and field gradients, in VASP (167 atoms): 2,988 s on 16 vCPUs (AMD EPYC)."]}